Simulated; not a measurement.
{"formula": "Rb3U2Ge2O11", "space_group": "P2_1/c", "property": "band gap", "method": {"name": "HSE06, without phonons or spin–orbit coupling", "program": "dft", "known_error": "We have no test on such magnets, and in our tests on four magnetic dioxides of actinides HSE06 missed the measured gap by 0.3 eV on average."}, "notes": ["Spin–orbit coupling, which is left out, splits a partly filled f shell, and may change this gap markedly.", "Coordinates of k are in the reciprocal axes of the conventional cell.", "The remaining notes are on the crystal's structure and ground state.", "The ground state's moments on uranium are the spins alone, without the orbital moments that spin–orbit coupling brings. The real moments on uranium, and their order, may be quite different, or they may vanish.", "r²SCAN+U can choose the wrong magnetic order, or give one to a crystal that really has none."], "caution": "The crystal's structure or ground state is in some doubt; see the notes after the results.", "structure": {"cell": {"a": 6.991, "b": 12.24, "c": 15.765, "beta": 105.32}, "sites": [["Rb", "4e", 0.006, 0.1501, 0.5886], ["Rb", "4e", 0.0475, 0.6605, 0.1615], ["Rb", "4e", 0.4884, 0.1729, 0.0747], ["U", "2a", 0, 0, 0], ["U", "2d", 0.5, 0, 0.5], ["U", "4e", 0.3464, 0.5571, 0.7439], ["Ge", "4e", 0.2019, 0.0722, 0.8243], ["Ge", "4e", 0.4564, 0.2079, 0.3408], ["O", "4e", 0.0364, 0.607, 0.7393], ["O", "4e", 0.0469, 0.1484, 0.0027], ["O", "4e", 0.1893, 0.5224, 0.4048], ["O", "4e", 0.2415, 0.053, 0.4761], ["O", "4e", 0.268, 0.5224, 0.6135], ["O", "4e", 0.2939, 0.1145, 0.2746], ["O", "4e", 0.3128, 0.1932, 0.8787], ["O", "4e", 0.3362, 0.0238, 0.7527], ["O", "4e", 0.3942, 0.6446, 0.0658], ["O", "4e", 0.4049, 0.73, 0.7227], ["O", "4e", 0.4198, 0.5941, 0.8767]], "relaxed_in": "r²SCAN+U (U = 1 eV on uranium)", "starting_structure": "a calculated one from the Materials Project"}, "values": {"band_gap_eV": 3.14, "gap_type": "direct", "valence_top_at": "zone-boundary point k = (0.5, 0, 0)", "conduction_bottom_at": "zone-boundary point k = (0.5, 0, 0)", "least_direct_gap_eV": 3.14, "band_gap_with_spin_orbit_eV": null, "sizes_of_the_largest_moments_within_atomic_spheres_μB": {"U": 0.84}}, "ground_state": {"method": "r²SCAN+U", "program": "dft", "energy_above_hull_meV_per_atom": 0, "band_gap_eV": 1.68, "band_gap_with_spin_orbit_eV": 1.43, "magnetic_order": "ferromagnetic", "kind_of_order_is_decided_in_this_method": false}, "notes_on_the_results": {"notes": ["Both edges belong to the majority spin.", "HSE06 with spin–orbit coupling isn't set up here for magnets. The change that the coupling makes in r²SCAN+U would leave a gap of 2.89 eV, but what it does to this partly filled shell there needn't hold in HSE06.", "The remaining notes are on the crystal's structure and ground state.", "The magnetic order is undecided, since the lowest states are too close to rank with confidence.", "The ground state's band edges weren't searched for again with spin–orbit coupling, so its gap with that may be too wide."]}, "run_times": {"this_property": ["HSE06 single point, 2 runs (72 atoms, 4 k-points, spin-polarised): 13 to 28 min each on 32 vCPUs.", "PBEsol+U single point, 2 runs (72 atoms, 4 k-points, spin-polarised): 50 to 89 s each on 16 vCPUs.", "PBEsol+U search for the lowest filling of the orbitals (72 atoms, 4 k-points, spin-polarised, light settings): 14 min on 16 vCPUs (AMD EPYC).", "Together these used 26 vCPU-hours."]}}